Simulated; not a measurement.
{"formula": "CaLa6In5", "space_group": "Immm", "property": "relaxed structure and formation energy", "method": {"name": "r²SCAN", "program": "dft", "known_error": "On alloys and other crystals with few anions or none in our tests, it missed measured formation enthalpies by 0.05 eV per atom and volumes by 1.5% on average. Its competing phases and elements may have used any of our builds. Put on one zero, their energies agreed within 0.13 meV per atom in nine of ten, but about one magnetic run in fifty ended in another state."}, "notes": ["The hull is built from a list of measured and predicted phases of these elements, in the same method. Most of those were relaxed by a learned potential and then loosely by DFT, which in a few left the potential's cell as it was.", "The states at the Fermi level are averaged over about 0.1 eV.", "A label such as La1 counts that element's sites, in the structure's order.", "The formation energy is relative to fcc Ca, double hcp La and tetragonal In.", "Our list of phases has no other structure of this formula, so none was compared."], "structure": {"cell": {"a": 5.677, "b": 7.824, "c": 17.256}, "sites": [["Ca", "2a", 0, 0, 0], ["La", "4h", 0, 0.2255, 0.5], ["La", "8l", 0, 0.2577, 0.1768], ["In", "2d", 0.5, 0, 0.5], ["In", "4i", 0, 0, 0.3322], ["In", "4j", 0.5, 0, 0.1475]], "relaxed_in": "r²SCAN", "before_relaxation": {"source": "a calculated one from the Alexandria database", "space_group": "Immm", "cell": {"a": 5.657, "b": 7.891, "c": 17.107}, "sites": [["Ca", "2a", 0, 0, 0], ["La", "4h", 0, 0.229, 0.5], ["La", "8l", 0, 0.2574, 0.1753], ["In", "2d", 0.5, 0, 0.5], ["In", "4i", 0, 0, 0.3326], ["In", "4j", 0.5, 0, 0.1504]]}}, "values": {"formation_energy_eV_per_atom": -0.539, "energy_above_hull_meV_per_atom": 61, "cohesive_energy_eV_per_atom": 3.68, "band_gap_eV": 0.0, "states_at_fermi_level_per_eV_per_atom": 0.77, "unenhanced_sommerfeld_coefficient_mJ_per_K2_per_mol_of_atoms": 1.8, "density_g_per_cm3": 6.27, "volume_Å3_per_atom": 31.94, "magnetic_order": "none", "dimensions_of_bonding": 3, "is_polar": false, "nearest_neighbours_Å": {"La–In": 3.33, "Ca–La": 3.56}, "neighbours": {"Ca": "8 La (4 at 3.56 and 4 at 3.66 Å) and 6 In (4 at 3.81 and 2 at 3.91 Å)", "La1": "6 In (2 at 3.33, 2 at 3.34 and 2 at 3.39 Å), 1 La at 3.53 Å and 2 Ca at 3.56 Å", "La2": "7 In at 3.35 to 3.59 Å, 1 Ca at 3.66 Å and 4 La (1 at 3.79, 2 at 3.80 and 1 at 4.03 Å)", "In1": "8 La (4 at 3.34 and 4 at 3.59 Å) and 2 Ca at 3.91 Å", "In2": "8 La (2 at 3.35, 2 at 3.39 and 4 at 3.42 Å)", "In3": "8 La (2 at 3.33, 4 at 3.52 and 2 at 3.58 Å) and 2 Ca at 3.81 Å"}, "shortest_distances_of_other_pairs_Å": {"In–In": 3.93}, "lowest_mixture_of_other_formulas": [{"formula": "LaIn", "space_group": "I4/mmm", "share_of_atoms": 0.417, "formation_energy_eV_per_atom": -0.66, "structure_is_from": "our own calculations"}, {"formula": "La5In3", "space_group": "I4/mcm", "share_of_atoms": 0.333, "formation_energy_eV_per_atom": -0.547, "structure_is_by_analogy": true}, {"formula": "CaLaIn", "space_group": "P6_3/mmc", "share_of_atoms": 0.25, "formation_energy_eV_per_atom": -0.569, "structure_is_from": "OQMD"}], "energy_above_that_mixture_meV_per_atom": 61}, "notes_on_the_results": {"notes": ["DFT reaches this structure both by itself and after a learned potential has taken the relaxation's first steps. No distortion of lower symmetry was looked for, except any that an order of spins or orbitals brings, so the crystal may be unstable against one.", "No lower state came from starting with parallel or opposed spins."]}, "run_times": {"relaxation_and_ground_state": ["The learned potential PET-MAD, first guess at the structure, which DFT may not use (12 atoms): 16 s on 4 vCPUs (AMD EPYC).", "r²SCAN single point, 9 runs (12 atoms): from 15 s (96 k-points, light settings) to 78 s (96 k-points, spin-polarised, light settings) on 4 vCPUs (AMD EPYC), summing to 6.1 min.", "r²SCAN single point, 4 runs: from 12 s (12 atoms, 240 k-points) to 29 s (24 atoms, 64 k-points, spin-polarised, light settings) on 16 vCPUs (AMD EPYC), summing to 91 s.", "r²SCAN relaxation, 4 runs (12 atoms): from 9 s (48 k-points, 4 steps) to 66 s (120 k-points, spin-polarised, 12 steps) on 16 vCPUs (AMD EPYC), summing to 2.5 min.", "r²SCAN single point with band energies (12 atoms, 135 k-points, bands at 116 k-points): 25 s on 16 vCPUs (AMD EPYC).", "Together these used 97 vCPU-minutes."]}}